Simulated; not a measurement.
{"formula": "RuSiP3O11", "space_group": "R-3c", "property": "band gap", "method": {"name": "HSE06, without phonons or spin–orbit coupling", "program": "dft", "known_error": "In our one test on a magnet of a 4d or 5d metal HSE06's gap was about 2 eV wider than the measured one, and in 44 magnetic insulators of 3d metals it missed by 0.7 eV on average."}, "notes": ["HSE06's band edges were sought on its k-mesh, at points where the ground state's bands lie at or near their edges, and where its own levels pointed to a narrower gap. So a place that symmetry doesn't fix is usually taken from those bands, and is only rough.", "An atomic sphere holds only a third to three quarters of a 4d or 5d ion's spin.", "Coordinates of k are in the reciprocal axes of the conventional cell.", "The remaining notes are on the crystal's structure and ground state.", "r²SCAN can choose the wrong magnetic order, or give one to a crystal that really has none."], "caution": "The crystal's structure or ground state is in some doubt; see the notes after the results.", "values": {"band_gap_eV": 2.49, "gap_type": "indirect", "valence_top_at": "near k = (0.33, 0.33, 0)", "conduction_bottom_at": "zone-boundary point k = (0, 0, 1.5)", "least_direct_gap_eV": 2.54, "least_direct_gap_at": "near k = (0.29, 0.38, 0.33)", "sizes_of_the_largest_moments_within_atomic_spheres_μB": {"Ru": 0.67}}, "measured": ["Measured: ordered moment 0.35 μB (trigonal honeycomb framework, for Ru, 0.08 K, neutron powder diffraction)."], "structure": {"cell": {"a": 8.275, "c": 39.4}, "sites": [["Ru", "12c", 0, 0, 0.1588], ["Si", "12c", 0, 0, 0.04], ["P", "36f", 0.0012, 0.2956, 0.2865], ["O", "6b", 0, 0, 0], ["O", "18e", 0.2104, 0, 0.25], ["O", "36f", 0.0484, 0.2048, 0.5532], ["O", "36f", 0.0884, 0.2241, 0.8727], ["O", "36f", 0.096, 0.2315, 0.1891]], "relaxed_in": "r²SCAN", "starting_structure": "a calculated one from the Materials Project"}, "ground_state": {"method": "r²SCAN", "program": "dft", "energy_above_hull_meV_per_atom": 19, "band_gap_eV": 0.73, "magnetic_order": "antiferromagnetic", "kind_of_order_is_decided_in_this_method": false}, "notes_on_the_results": {"notes": ["The remaining notes are on the crystal's structure and ground state.", "The magnetic order is undecided, since the lowest states are too close to rank with confidence.", "The ground state leaves out spin–orbit coupling, which is strong on Ru, and can change or remove the moments, and with them the order and any gap."]}, "run_times": {"this_property": ["HSE06 single point with band energies (64 atoms, 16 k-points, bands at 4 k-points, spin-polarised): 2.2 min on 32 vCPUs (AMD EPYC)."]}}